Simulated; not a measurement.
{"formula": "Pd4Cu2Ag", "space_group": "R-3m", "property": "electric field gradients and quadrupole couplings", "method": {"name": "r²SCAN", "program": "our DFT code", "known_error": "In our tests on 74 crystals, 83 quadrupole couplings of various elements lay typically 10% from the measured ones, and within 25% four times in five, though small ones can be far off."}, "notes": ["The gradients are for atoms at rest. Vzz is the tensor's principal value of largest size. A coupling is the size of eQVzz/h, for the isotope's tabulated quadrupole moment Q (Stone, IAEA, INDC(NDS)-0833, 2021). A site's number counts its element's sites in the structure's order."], "caution": "Some of these results are doubtful; see the notes after them.", "structure": {"cell": {"a": 2.749, "c": 46.128}, "sites": [["Pd", "6c", 0, 0, 0.192], ["Pd", "6c", 0, 0, 0.3849], ["Cu", "6c", 0, 0, 0.0965], ["Ag", "3a", 0, 0, 0]], "relaxed_in": "r²SCAN", "starting_structure": "a calculated one from the Alexandria database"}, "values": {"sites": {"Pd1": {"Vzz_1e21_V_per_m2": -2.88, "asymmetry": 0.0, "isotope": "105Pd", "quadrupole_coupling_size_MHz": 46.0, "highest_NQR_line_MHz": 13.8}, "Pd2": {"Vzz_1e21_V_per_m2": -0.91, "asymmetry": 0.0, "isotope": "105Pd", "quadrupole_coupling_size_MHz": 14.6, "highest_NQR_line_MHz": 4.37}, "Cu": {"Vzz_1e21_V_per_m2": -1.85, "asymmetry": 0.0, "Vzz_axis": "along c", "isotope": "63Cu", "quadrupole_coupling_size_MHz": 9.84, "highest_NQR_line_MHz": 4.92}, "Ag": {"Vzz_1e21_V_per_m2": -2.44, "asymmetry": 0.0}}}, "ground_state": {"method": "r²SCAN", "program": "our DFT code", "energy_above_hull_meV_per_atom": 39, "magnetic_order": "none"}, "notes_on_the_results": {"notes": ["By Löwdin's projections, Cu's d orbitals hold 9.79 electrons, and dxy + dx²−y² − (dxz + dyz)/2 − dz² is +0.03, with z along the axis of Vzz. These counts move charge from anions to cations, so they compare only between sites with like neighbours, and to about 0.03 electron. A positive imbalance makes Vzz more positive, but uneven p orbitals, which aren't counted, often outweigh it.", "The gradient at Pd1 and Pd2 is what is left of large parts that cancel. In our repeats of gradients over 0.3 × 10²¹ V/m² that passed our other checks, our DFT code's and VASP's sizes differed by over a quarter at 3 of 36 sites of Pd and 12 of 55 of Pt.", "At Pd1, Pd2 and Ag, a coarser mesh of k-points may change the gradient by up to a quarter, or by 0.04 × 10²¹ V/m² where it is small."]}, "run_times": {"this_property": ["Our DFT code, r²SCAN single point with electric field gradients (7 atoms, 4,418 k-points): 24 s on 16 vCPUs (AMD EPYC).", "Our DFT code, r²SCAN single point with electric field gradients (7 atoms, 2,312 k-points): 46 s on 4 vCPUs (AMD EPYC).", "Our DFT code, r²SCAN single point (7 atoms, 1,323 k-points): 31 s on 4 vCPUs (AMD EPYC).", "Together these used 12 vCPU-minutes."]}}